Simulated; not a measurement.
{"material": "β-Ga₂O₃/β-Al₀.₂₅Ga₁.₇₅O₃ on β-Al₀.₅Ga₁.₅O₃(010)", "family": "junctions of β-Ga₂O₃'s alloys", "design": {"substrate": "beta-Al0.5Ga1.5O3", "face": "010", "first": "beta-Ga2O3", "second": "beta-Al0.25Ga1.75O3"}, "junction": "β-Ga₂O₃/β-Al₀.₂₅Ga₁.₇₅O₃ on β-Al₀.₅Ga₁.₅O₃(010)", "structure": "β-gallia", "substrate": "β-Al₀.₅Ga₁.₅O₃", "face": "(010)", "method": {"program": "dft", "version": "0.2.0 for most permittivities and relaxations of superlattices", "settings": "PAW at 520 eV. Each layer is relaxed in r²SCAN as a strained bulk crystal. Its band edges are those of a dielectric-dependent hybrid, which is PBE0 with its share of exact exchange set once to the inverse of the layer's electronic permittivity in r²SCAN. r²SCAN adds the shifts from a finer k-mesh and from spin–orbit coupling. The potentials at the atoms of an r²SCAN superlattice line up the two layers, whose middles are held while the interfaces relax, and the barriers are the mean of its two interfaces'."}, "check_against_measurements": {"summary": "The barrier for electrons was compared with 10 measured junctions of β-(Al,Ga)₂O₃ on β-Ga₂O₃ (Bhuiyan et al., 2020, 2021 and 2023; Wakabayashi et al., 2018), each a valence offset from photoemission plus measured gaps, with up to 52% Al, which was rounded to eighths. Its mean error was 0.07 eV in a value and 0.12 eV in a change between two junctions, but nine of the ten come from one laboratory and are uncertain by 0.15 to 0.2 eV, and four are on (100), which isn't offered here since its calculated value depends by up to 0.2 eV on where the alloy's cell is cut. The barrier for holes, on which the type of alignment rests, failed its check, and the face's effect, alloys with In or more Al, other substrates and the gaps are unchecked.", "properties": {"barrier for electrons": {"bar": "met", "least_change_taken_as_resolved": "0.2 eV"}}, "failed": {"barrier for holes": "an error in a change of 0.133 eV, against a bar of 0.06 and 0.125 for predicting no change"}}, "warnings": "An alloy is one small ordered cell, the interfaces are undoped, and the atoms don't vibrate. Whether a layer could be grown, or would relax its strain, separate or take another structure, is untested.", "definitions": "The barrier for electrons is the second layer's conduction edge less the first's, and that for holes is the first's valence edge less the second's. Of the four methods, the last is the result, and the only one that the check against measurements speaks of. The substrate only sets the lattice in the plane. Strain is positive under tension, against a lattice that in an alloy is interpolated linearly between calculated ones.", "barriers_from_the_first_layer_into_the_second_eV": {"r²SCAN": {"electrons": 0.221, "holes": -0.082}, "HSE06": {"electrons": 0.209, "holes": -0.078}, "dielectric-dependent hybrid": {"electrons": 0.242, "holes": -0.023}, "that hybrid with spin–orbit coupling": {"electrons": 0.242, "holes": -0.023}}, "calculated_alignment": "between straddling and staggered, as one barrier is under 0.1 eV", "layers": [{"material": "β-Ga₂O₃", "is_an_ordered_model_of_an_alloy": false, "strains_along_the_cell_vectors_in_the_plane_percent": [-0.83, -0.91], "principal_strains_in_the_plane_percent": [-0.95, -0.81], "strain_along_the_growth_percent": 0.55, "mean_bonds_A": {"Ga–O": 1.991, "Ga–O in tetrahedra": 1.839}, "electronic_permittivity_r2scan": 3.76, "share_of_exact_exchange": 0.266, "orbitals_of_the_edges_r2scan": {"valence": {"O 2p": 0.986, "Ga 4p": 0.005, "Ga 3d": 0.007}, "conduction": {"O 2s": 0.322, "O 2p": 0.01, "Ga 4s": 0.659, "Ga 4p": 0.008}}, "gap_eV": {"r²SCAN": 3.127, "HSE06": 4.277, "dielectric-dependent hybrid": 5.158, "that hybrid with spin–orbit coupling": 5.159}, "structure_before_relaxing_A": {"symbols": ["O", "O", "O", "O", "O", "O", "O", "O", "O", "O", "O", "O", "Ga", "Ga", "Ga", "Ga", "Ga", "Ga", "Ga", "Ga"], "cell": [[5.761, 0.0, 0.0], [-2.910677, 11.787965, 0.0], [0.0, 0.0, 3.055214]], "positions": [[0.153448, 1.945014, 0.0], [2.739896, 2.039318, 0.0], [0.036881, 5.846831, 0.0], [2.813442, 5.941134, 0.0], [0.110427, 9.748647, 0.0], [2.696875, 9.842951, 0.0], [4.26878, 0.047152, 1.527607], [1.565766, 3.854665, 1.527607], [4.152213, 3.948968, 1.527607], [-1.30189, 7.838997, 1.527607], [1.284557, 7.933301, 1.527607], [-1.418457, 11.740813, 1.527607], [2.962416, 4.007908, 0.0], [-0.112093, 7.780057, 0.0], [1.343246, 1.886074, 1.527607], [1.507077, 9.901891, 1.527607], [4.318034, 1.060917, 0.0], [-1.467711, 10.727048, 0.0], [-0.012373, 4.833066, 1.527607], [2.862695, 6.954899, 1.527607]]}, "structure_after_relaxing_A": {"symbols": ["O", "O", "O", "O", "O", "O", "O", "O", "O", "O", "O", "O", "Ga", "Ga", "Ga", "Ga", "Ga", "Ga", "Ga", "Ga"], "cell": [[5.761, 0.0, 0.0], [-2.910677, 11.787965, 0.0], [0.0, 0.0, 3.055749]], "positions": [[0.147411, 1.95062, 0.0], [2.735464, 2.037589, 0.0], [0.026306, 5.850513, 0.0], [2.824017, 5.937453, 0.0], [0.114859, 9.750376, 0.0], [2.702912, 9.837346, 0.0], [4.279355, 0.04347, 1.527875], [1.570197, 3.856394, 1.527875], [4.158251, 3.943363, 1.527875], [-1.307928, 7.844602, 1.527875], [1.280125, 7.931571, 1.527875], [-1.429032, 11.744495, 1.527875], [2.96342, 4.01699, 0.0], [-0.113097, 7.770975, -0.0], [1.342241, 1.876993, 1.527875], [1.508082, 9.910972, 1.527875], [4.314181, 1.061853, -0.0], [-1.463858, 10.726112, 0.0], [-0.00852, 4.83213, 1.527875], [2.858842, 6.955836, 1.527875]]}}, {"material": "β-Al₀.₂₅Ga₁.₇₅O₃", "is_an_ordered_model_of_an_alloy": true, "strains_along_the_cell_vectors_in_the_plane_percent": [-0.41, -0.46], "principal_strains_in_the_plane_percent": [-0.48, -0.41], "strain_along_the_growth_percent": 0.08, "mean_bonds_A": {"Al–O": 1.939, "Ga–O": 1.99, "Ga–O in tetrahedra": 1.84}, "electronic_permittivity_r2scan": 3.65, "share_of_exact_exchange": 0.274, "orbitals_of_the_edges_r2scan": {"valence": {"O 2p": 0.985, "Ga 4p": 0.005, "Ga 3d": 0.007}, "conduction": {"O 2s": 0.316, "O 2p": 0.027, "Al 3s": 0.039, "Ga 4s": 0.606, "Ga 4p": 0.011}}, "gap_eV": {"r²SCAN": 3.266, "HSE06": 4.407, "dielectric-dependent hybrid": 5.377, "that hybrid with spin–orbit coupling": 5.378}, "structure_before_relaxing_A": {"symbols": ["O", "O", "O", "O", "O", "O", "O", "O", "O", "O", "O", "O", "Al", "Ga", "Ga", "Ga", "Ga", "Ga", "Ga", "Ga"], "cell": [[5.761, 0.0, 0.0], [-2.910677, 11.787965, 0.0], [0.0, 0.0, 3.031071]], "positions": [[0.153448, 1.945014, 0.0], [2.739896, 2.039318, 0.0], [0.036881, 5.846831, 0.0], [2.813442, 5.941134, 0.0], [0.110427, 9.748647, 0.0], [2.696875, 9.842951, 0.0], [4.26878, 0.047152, 1.515536], [1.565766, 3.854665, 1.515536], [4.152213, 3.948968, 1.515536], [-1.30189, 7.838997, 1.515536], [1.284557, 7.933301, 1.515536], [-1.418457, 11.740813, 1.515536], [2.962416, 4.007908, 0.0], [-0.112093, 7.780057, 0.0], [1.343246, 1.886074, 1.515536], [1.507077, 9.901891, 1.515536], [4.318034, 1.060917, 0.0], [-1.467711, 10.727048, 0.0], [-0.012373, 4.833066, 1.515536], [2.862695, 6.954899, 1.515536]]}, "structure_after_relaxing_A": {"symbols": ["O", "O", "O", "O", "O", "O", "O", "O", "O", "O", "O", "O", "Al", "Ga", "Ga", "Ga", "Ga", "Ga", "Ga", "Ga"], "cell": [[5.761, 0.0, 0.0], [-2.910677, 11.787965, 0.0], [0.0, 0.0, 3.025456]], "positions": [[0.153728, 1.988625, 0.0], [2.76006, 2.104276, 0.0], [0.022608, 5.826632, 0.0], [2.820583, 5.866986, 0.0], [0.113212, 9.742022, 0.0], [2.708958, 9.848536, 0.0], [4.280618, 0.056595, 1.512728], [1.603057, 3.878383, 1.512728], [4.097346, 3.966866, 1.512728], [-1.323127, 7.819215, 1.512728], [1.286282, 7.914224, 1.512728], [-1.414603, 11.771559, 1.512728], [2.950995, 4.018405, 0.0], [-0.11541, 7.745264, 0.0], [1.364787, 1.90424, 1.512728], [1.507253, 9.908046, 1.512728], [4.320486, 1.092431, 0.0], [-1.456853, 10.732469, 0.0], [-0.028441, 4.788844, 1.512728], [2.851688, 6.906033, 1.512728]]}}], "superlattice": {"thicknesses_A": {"β-Al₀.₂₅Ga₁.₇₅O₃": 10.6, "β-Ga₂O₃": 10.7}, "atoms_held": [2, 5, 9, 12, 16, 19, 22, 25, 29, 32, 36, 39, 44, 47, 50, 53, 58, 61, 64, 67, 71, 74, 78, 81, 85, 88, 93, 96, 100, 103, 107, 110, 113, 116, 121, 124, 127, 130, 135, 138], "structure_before_relaxing_A": {"symbols": ["O", "O", "O", "O", "O", "O", "O", "O", "O", "O", "O", "O", "O", "O", "O", "O", "O", "O", "O", "O", "O", "O", "O", "O", "O", "O", "O", "O", "O", "O", "O", "O", "O", "O", "O", "O", "O", "O", "O", "O", "O", "O", "Al", "Al", "Al", "Al", "Ga", "Ga", "Ga", "Ga", "Ga", "Ga", "Ga", "Ga", "Ga", "Ga", "Ga", "Ga", "Ga", "Ga", "Ga", "Ga", "Ga", "Ga", "Ga", "Ga", "Ga", "Ga", "Ga", "Ga", "O", "O", "O", "O", "O", "O", "O", "O", "O", "O", "O", "O", "O", "O", "O", "O", "O", "O", "O", "O", "O", "O", "O", "O", "O", "O", "O", "O", "O", "O", "O", "O", "O", "O", "O", "O", "O", "O", "O", "O", "O", "O", "Ga", "Ga", "Ga", "Ga", "Ga", "Ga", "Ga", "Ga", "Ga", "Ga", "Ga", "Ga", "Ga", "Ga", "Ga", "Ga", "Ga", "Ga", "Ga", "Ga", "Ga", "Ga", "Ga", "Ga", "Ga", "Ga", "Ga", "Ga"], "cell": [[5.761, 0.0, 0.0], [-2.910677, 11.787965, 0.0], [0.0, 0.0, 21.284218]], "positions": [[0.153728, 1.988625, 0.0], [0.153728, 1.988625, 3.025456], [0.153728, 1.988625, 6.050912], [0.153728, 1.988625, 9.076368], [2.76006, 2.104276, 3.025456], [2.76006, 2.104276, 6.050912], [2.76006, 2.104276, 9.076368], [0.022608, 5.826632, 0.0], [0.022608, 5.826632, 3.025456], [0.022608, 5.826632, 6.050912], [0.022608, 5.826632, 9.076368], [2.820583, 5.866986, 3.025456], [2.820583, 5.866986, 6.050912], [2.820583, 5.866986, 9.076368], [0.113212, 9.742022, 0.0], [0.113212, 9.742022, 3.025456], [0.113212, 9.742022, 6.050912], [0.113212, 9.742022, 9.076368], [2.708958, 9.848536, 3.025456], [2.708958, 9.848536, 6.050912], [2.708958, 9.848536, 9.076368], [4.280618, 0.056595, 1.512728], [4.280618, 0.056595, 4.538184], [4.280618, 0.056595, 7.56364], [1.603057, 3.878383, 1.512728], [1.603057, 3.878383, 4.538184], [1.603057, 3.878383, 7.56364], [1.603057, 3.878383, 10.589096], [4.097346, 3.966866, 1.512728], [4.097346, 3.966866, 4.538184], [4.097346, 3.966866, 7.56364], [-1.323127, 7.819215, 1.512728], [-1.323127, 7.819215, 4.538184], [-1.323127, 7.819215, 7.56364], [-1.323127, 7.819215, 10.589096], [1.286282, 7.914224, 1.512728], [1.286282, 7.914224, 4.538184], [1.286282, 7.914224, 7.56364], [-1.414603, 11.771559, 1.512728], [-1.414603, 11.771559, 4.538184], [-1.414603, 11.771559, 7.56364], [-1.414603, 11.771559, 10.589096], [2.950995, 4.018405, 0.0], [2.950995, 4.018405, 3.025456], [2.950995, 4.018405, 6.050912], [2.950995, 4.018405, 9.076368], [-0.11541, 7.745264, 3.025456], [-0.11541, 7.745264, 6.050912], [-0.11541, 7.745264, 9.076368], [1.364787, 1.90424, 1.512728], [1.364787, 1.90424, 4.538184], [1.364787, 1.90424, 7.56364], [1.507253, 9.908046, 1.512728], [1.507253, 9.908046, 4.538184], [1.507253, 9.908046, 7.56364], [1.507253, 9.908046, 10.589096], [4.320486, 1.092431, 0.0], [4.320486, 1.092431, 3.025456], [4.320486, 1.092431, 6.050912], [4.320486, 1.092431, 9.076368], [-1.456853, 10.732469, 3.025456], [-1.456853, 10.732469, 6.050912], [-1.456853, 10.732469, 9.076368], [-0.028441, 4.788844, 1.512728], [-0.028441, 4.788844, 4.538184], [-0.028441, 4.788844, 7.56364], [2.851688, 6.906033, 1.512728], [2.851688, 6.906033, 4.538184], [2.851688, 6.906033, 7.56364], [2.851688, 6.906033, 10.589096], [0.147411, 1.95062, 12.11697], [0.147411, 1.95062, 15.172719], [0.147411, 1.95062, 18.228468], [2.735464, 2.037589, 12.11697], [2.735464, 2.037589, 15.172719], [2.735464, 2.037589, 18.228468], [2.735464, 2.037589, -0.0], [0.026306, 5.850513, 12.11697], [0.026306, 5.850513, 15.172719], [0.026306, 5.850513, 18.228468], [2.824017, 5.937453, 12.11697], [2.824017, 5.937453, 15.172719], [2.824017, 5.937453, 18.228468], [2.824017, 5.937453, -0.0], [0.114859, 9.750376, 12.11697], [0.114859, 9.750376, 15.172719], [0.114859, 9.750376, 18.228468], [2.702912, 9.837346, 12.11697], [2.702912, 9.837346, 15.172719], [2.702912, 9.837346, 18.228468], [2.702912, 9.837346, -0.0], [4.279355, 0.04347, 10.589096], [4.279355, 0.04347, 13.644845], [4.279355, 0.04347, 16.700594], [4.279355, 0.04347, 19.756343], [1.570197, 3.856394, 13.644845], [1.570197, 3.856394, 16.700594], [1.570197, 3.856394, 19.756343], [4.158251, 3.943363, 10.589096], [4.158251, 3.943363, 13.644845], [4.158251, 3.943363, 16.700594], [4.158251, 3.943363, 19.756343], [-1.307928, 7.844602, 13.644845], [-1.307928, 7.844602, 16.700594], [-1.307928, 7.844602, 19.756343], [1.280125, 7.931571, 10.589096], [1.280125, 7.931571, 13.644845], [1.280125, 7.931571, 16.700594], [1.280125, 7.931571, 19.756343], [-1.429032, 11.744495, 13.644845], [-1.429032, 11.744495, 16.700594], [-1.429032, 11.744495, 19.756343], [2.96342, 4.01699, 12.11697], [2.96342, 4.01699, 15.172719], [2.96342, 4.01699, 18.228468], [-0.113097, 7.770975, 12.11697], [-0.113097, 7.770975, 15.172719], [-0.113097, 7.770975, 18.228468], [-0.113097, 7.770975, -0.0], [1.342241, 1.876993, 10.589096], [1.342241, 1.876993, 13.644845], [1.342241, 1.876993, 16.700594], [1.342241, 1.876993, 19.756343], [1.508082, 9.910972, 13.644845], [1.508082, 9.910972, 16.700594], [1.508082, 9.910972, 19.756343], [4.314181, 1.061853, 12.11697], [4.314181, 1.061853, 15.172719], [4.314181, 1.061853, 18.228468], [-1.463858, 10.726112, 12.11697], [-1.463858, 10.726112, 15.172719], [-1.463858, 10.726112, 18.228468], [-1.463858, 10.726112, -0.0], [-0.00852, 4.83213, 10.589096], [-0.00852, 4.83213, 13.644845], [-0.00852, 4.83213, 16.700594], [-0.00852, 4.83213, 19.756343], [2.858842, 6.955836, 13.644845], [2.858842, 6.955836, 16.700594], [2.858842, 6.955836, 19.756343]]}, "structure_after_relaxing_A": {"symbols": ["O", "O", "O", "O", "O", "O", "O", "O", "O", "O", "O", "O", "O", "O", "O", "O", "O", "O", "O", "O", "O", "O", "O", "O", "O", "O", "O", "O", "O", "O", "O", "O", "O", "O", "O", "O", "O", "O", "O", "O", "O", "O", "Al", "Al", "Al", "Al", "Ga", "Ga", "Ga", "Ga", "Ga", "Ga", "Ga", "Ga", "Ga", "Ga", "Ga", "Ga", "Ga", "Ga", "Ga", "Ga", "Ga", "Ga", "Ga", "Ga", "Ga", "Ga", "Ga", "Ga", "O", "O", "O", "O", "O", "O", "O", "O", "O", "O", "O", "O", "O", "O", "O", "O", "O", "O", "O", "O", "O", "O", "O", "O", "O", "O", "O", "O", "O", "O", "O", "O", "O", "O", "O", "O", "O", "O", "O", "O", "O", "O", "Ga", "Ga", "Ga", "Ga", "Ga", "Ga", "Ga", "Ga", "Ga", "Ga", "Ga", "Ga", "Ga", "Ga", "Ga", "Ga", "Ga", "Ga", "Ga", "Ga", "Ga", "Ga", "Ga", "Ga", "Ga", "Ga", "Ga", "Ga"], "cell": [[5.761, 0.0, 0.0], [-2.910677, 11.787965, 0.0], [0.0, 0.0, 21.284218]], "positions": [[0.155405, 1.961686, -0.008879], [0.155437, 1.981953, 3.020835], [0.153728, 1.988625, 6.050912], [0.154684, 1.968459, 9.077583], [2.760216, 2.104768, 3.021416], [2.76006, 2.104276, 6.050912], [2.757485, 2.096918, 9.074044], [0.025743, 5.842744, -0.002467], [0.022722, 5.827798, 3.024298], [0.022608, 5.826632, 6.050912], [0.027639, 5.841445, 9.072209], [2.817743, 5.868836, 3.02218], [2.820583, 5.866986, 6.050912], [2.821343, 5.873619, 9.082987], [0.112221, 9.744081, -0.009537], [0.112673, 9.741035, 3.024098], [0.113212, 9.742022, 6.050912], [0.113285, 9.74534, 9.079131], [2.706994, 9.851081, 3.022418], [2.708958, 9.848536, 6.050912], [2.706573, 9.845918, 9.083201], [4.276489, 0.053558, 1.505756], [4.280618, 0.056595, 4.538184], [4.279621, 0.055432, 7.564313], [1.597718, 3.877294, 1.507799], [1.603057, 3.878383, 4.538184], [1.60101, 3.878326, 7.563362], [1.586432, 3.866513, 10.548921], [4.093975, 3.975144, 1.51444], [4.097346, 3.966866, 4.538184], [4.096193, 3.971349, 7.558032], [-1.324255, 7.820939, 1.508015], [-1.323127, 7.819215, 4.538184], [-1.323901, 7.822252, 7.564319], [-1.316077, 7.830008, 10.596239], [1.286377, 7.918062, 1.507904], [1.286282, 7.914224, 4.538184], [1.287031, 7.917737, 7.564267], [-1.413542, 11.76353, 1.505241], [-1.414603, 11.771559, 4.538184], [-1.414907, 11.765905, 7.566605], [-1.419706, 11.758327, 10.602105], [2.943194, 4.01763, 0.010669], [2.949913, 4.018747, 3.027674], [2.950995, 4.018405, 6.050912], [2.943403, 4.016347, 9.059527], [-0.116506, 7.747746, 3.02281], [-0.11541, 7.745264, 6.050912], [-0.114768, 7.75674, 9.076914], [1.363508, 1.895813, 1.504978], [1.364787, 1.90424, 4.538184], [1.364487, 1.897326, 7.565659], [1.508255, 9.90873, 1.506479], [1.507253, 9.908046, 4.538184], [1.508149, 9.910053, 7.565102], [1.507306, 9.909294, 10.599745], [4.314175, 1.08376, -0.013351], [4.319344, 1.088352, 3.020838], [4.320486, 1.092431, 6.050912], [4.3152, 1.086358, 9.082218], [-1.456875, 10.731903, 3.023235], [-1.456853, 10.732469, 6.050912], [-1.45958, 10.730321, 9.082418], [-0.030817, 4.796539, 1.507231], [-0.028441, 4.788844, 4.538184], [-0.029615, 4.792938, 7.565339], [2.850587, 6.907225, 1.507282], [2.851688, 6.906033, 4.538184], [2.851401, 6.907854, 7.563993], [2.854539, 6.929066, 10.586949], [0.146723, 1.968771, 12.118887], [0.147411, 1.95062, 15.172719], [0.146531, 1.96415, 18.229853], [2.738756, 2.045135, 12.116891], [2.735464, 2.037589, 15.172719], [2.738466, 2.045575, 18.230829], [2.757346, 2.096492, -0.005115], [0.019773, 5.834956, 12.113284], [0.026306, 5.850513, 15.172719], [0.018578, 5.836301, 18.236199], [2.822321, 5.930191, 12.125037], [2.824017, 5.937453, 15.172719], [2.821036, 5.931454, 18.223362], [2.819495, 5.875678, -0.014279], [0.113773, 9.74637, 12.119038], [0.114859, 9.750376, 15.172719], [0.113768, 9.745846, 18.229963], [2.704193, 9.843278, 12.12345], [2.702912, 9.837346, 15.172719], [2.702786, 9.843765, 18.226149], [2.705194, 9.84517, -0.014314], [4.279965, 0.049964, 10.597624], [4.279833, 0.044194, 13.645944], [4.279355, 0.04347, 16.700594], [4.276349, 0.049298, 19.75326], [1.572441, 3.856383, 13.643781], [1.570197, 3.856394, 16.700594], [1.582361, 3.864989, 19.801829], [4.126915, 3.956575, 10.534313], [4.158352, 3.939072, 13.640351], [4.158251, 3.943363, 16.700594], [4.124458, 3.9592, 19.815451], [-1.306818, 7.841626, 13.645345], [-1.307928, 7.844602, 16.700594], [-1.315325, 7.8299, 19.754546], [1.283396, 7.923107, 10.596332], [1.279902, 7.929272, 13.644756], [1.280125, 7.931571, 16.700594], [1.282838, 7.922989, 19.753764], [-1.427839, 11.749922, 13.64799], [-1.429032, 11.744495, 16.700594], [-1.42002, 11.756608, 19.749761], [2.97282, 4.01772, 12.100014], [2.96342, 4.01699, 15.172719], [2.972037, 4.018725, 18.244356], [-0.114323, 7.758989, 12.116863], [-0.113097, 7.770975, 15.172719], [-0.115293, 7.761085, 18.231526], [-0.115946, 7.757986, -0.006144], [1.35184, 1.890824, 10.598394], [1.343719, 1.883944, 13.64684], [1.342241, 1.876993, 16.700594], [1.350674, 1.890307, 19.753028], [1.507142, 9.909549, 13.646599], [1.508082, 9.910972, 16.700594], [1.507048, 9.909048, 19.750784], [4.318657, 1.067354, 12.122771], [4.314181, 1.061853, 15.172719], [4.31737, 1.064697, 18.225948], [-1.460816, 10.728776, 12.123159], [-1.463858, 10.726112, 15.172719], [-1.461246, 10.726881, 18.228427], [-1.460571, 10.730409, -0.012688], [-0.018576, 4.809496, 10.586784], [-0.007954, 4.827408, 13.646993], [-0.00852, 4.83213, 16.700594], [-0.020131, 4.812478, 19.765096], [2.859254, 6.954334, 13.645966], [2.858842, 6.955836, 16.700594], [2.854507, 6.930063, 19.763819]]}}, "run_times": ["r²SCAN relaxation of a strained layer in the DFT code, 2 runs (20 atoms): 35 to 48 s each on 16 vCPUs (Intel Xeon).", "r²SCAN bands and permittivity of a strained layer in the DFT code, 2 runs (20 atoms): 118 to 166 s each on 16 vCPUs (AMD EPYC, Intel Xeon).", "r²SCAN, HSE06, dielectric-dependent hybrid and spin–orbit levels of a strained layer in the DFT code, 2 runs (20 atoms): 64 to 103 s each on 16 vCPUs (AMD EPYC).", "r²SCAN relaxation of the superlattice (140 atoms): 96 s on 16 vCPUs (AMD EPYC)."]}